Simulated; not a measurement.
{"formula": "LaInAl", "space_group": "Immm", "property": "electric field gradients and quadrupole couplings", "method": {"name": "r²SCAN", "program": "dft", "known_error": "In our tests on 74 crystals, 83 quadrupole couplings of various elements lay typically 10% from the measured ones, and within 25% four times in five, though small ones can be far off."}, "notes": ["The gradients are for atoms at rest. Vzz is the tensor's principal value of largest size. A coupling is the size of eQVzz/h, for the isotope's tabulated quadrupole moment Q (Stone, IAEA, INDC(NDS)-0833, 2021).", "Spin–orbit coupling is left out, which can move the gradients at and beside In. In our tests it moved some heavy elements' by next to nothing, and Bi's in Bi₂Se₃ by over half."], "caution": "Some of these results are doubtful; see the notes after them.", "values": {"sites": {"La": {"Vzz_1e21_V_per_m2": 2.2, "asymmetry": 0.07, "isotope": "139La", "quadrupole_coupling_size_MHz": 11.0, "highest_NQR_line_MHz": 2.35}, "In": {"Vzz_1e21_V_per_m2": -2.47, "asymmetry": 0.84, "isotope": "115In", "quadrupole_coupling_size_MHz": 46.1, "highest_NQR_line_MHz": 7.22}, "Al": {"Vzz_1e21_V_per_m2": -0.67, "asymmetry": 0.59, "Vzz_axis": "along c (towards a neighbouring Al)", "isotope": "27Al", "quadrupole_coupling_size_MHz": 2.39, "highest_NQR_line_MHz": 0.676}}}, "structure": {"cell": {"a": 4.598, "b": 9.021, "c": 7.986}, "sites": [["La", "4g", 0, 0.2514, 0], ["In", "4i", 0, 0, 0.3255], ["Al", "4j", 0.5, 0, 0.1591]], "relaxed_in": "r²SCAN", "starting_structure": "a calculated one from the Alexandria database"}, "ground_state": {"method": "r²SCAN", "program": "dft", "energy_above_hull_meV_per_atom": 19, "magnetic_order": "none"}, "notes_on_the_results": {"notes": ["By Löwdin's projections, Al's p orbital along the axis of Vzz holds 0.77 electrons, and the two across it 0.79 each on average. These counts move charge from anions to cations, so they compare only between sites with like neighbours, and to about 0.03 electron. In our tests an imbalance of under 0.2 electron followed the gradient poorly.", "At La and In, a coarser mesh of k-points may change the gradient by up to a quarter, or by 0.04 × 10²¹ V/m² where it is small.", "Where the asymmetry is near 1, Vzz's sign and axis say little.", "The remaining notes are on the crystal's structure and ground state.", "The crystal's relaxation moved far from the starting structure."]}, "run_times": {"this_property": ["r²SCAN single point with electric field gradients (6 atoms, 2,400 k-points): 12 s on 16 vCPUs (AMD EPYC).", "r²SCAN single point with electric field gradients (6 atoms, 1,152 k-points): 29 s on 4 vCPUs (AMD EPYC).", "r²SCAN single point (6 atoms, 540 k-points): 21 s on 4 vCPUs (AMD EPYC).", "Together these used 6.5 vCPU-minutes."]}}